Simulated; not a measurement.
{"formula": "ZnSeO3", "space_group": "Pbca", "property": "relaxed structure and ground state", "method": {"name": "PBEsol", "program": "VASP 6.6.1", "in_general": "The crystal is relaxed with density functional theory in VASP, a plane-wave PAW code, using PBEsol, a GGA functional, with spin. DFT starts from a learned potential's guess (PET-MAD or PET-OMat) where that lies near the starting structure, and from the starting structure too where the guess goes far. A few collinear magnetic orders are tried wherever a moment survives, and the relaxation keeps the starting symmetry unless such an order lowers it. All this is at 0 K, for perfectly ordered crystals, without zero-point energy, spin–orbit coupling, a Hubbard U or long-range dispersion forces. VASP gives the energies, forces and stresses, and our own optimiser moves the atoms and the cell, with the stress corrected for the finite cutoff."}, "values": {"volume_Å3_per_atom": 13.45, "density_g_per_cm3": 4.75, "formation_energy_eV_per_atom": -1.13, "band_gap_eV": 4.07, "least_direct_gap_eV": 4.1, "magnetic_order": "none"}, "structure": {"cell": {"a": 6.205, "b": 11.932, "c": 7.269}, "sites": [["Zn", "8c", 0.1353, 0.0949, 0.1088], ["Se", "8c", 0.1089, 0.1437, 0.5435], ["O", "8c", 0.0185, 0.5919, 0.1545], ["O", "8c", 0.1559, 0.5662, 0.5319], ["O", "8c", 0.2033, 0.231, 0.963]], "relaxed_in": "PBEsol", "starting_structure": "a measured one from the Crystallography Open Database", "before_relaxation": {"space_group": "Pbca", "cell": {"a": 6.225, "b": 11.976, "c": 7.188}, "sites": [["Zn", "8c", 0.1352, 0.0957, 0.1074], ["Se", "8c", 0.1118, 0.1425, 0.5445], ["O", "8c", 0.0154, 0.5932, 0.1518], ["O", "8c", 0.1602, 0.5655, 0.5311], ["O", "8c", 0.202, 0.234, 0.9657]]}}, "measured": ["Measured at an unlisted temperature: a = 6.225 Å, b = 11.976 Å and c = 7.188 Å (Bensch and Günter, Zeitschrift für Kristallographie 174, 291, 1986; COD 9017370). The relaxed volume is 0.4% larger. In the measured cell, the relaxed fractional coordinates put every atom within 0.05 Å of its measured place."], "notes_on_the_results": {"notes": ["Relaxed ZnSeO₃: space group Pbca, 40 atoms in the primitive cell, 13.45 Å³ per atom, 4.75 g/cm³", "Neighbours: Zn has 5 O at 1.97 to 2.17 Å. Se has 3 O (1 at 1.71, 1 at 1.73 and 1 at 1.75 Å) [SeO₃ trigonal pyramid]. O1 has 1 Se at 1.75 Å and 2 Zn at 1.97 and 2.17 Å. O2 has 1 Se at 1.73 Å and 2 Zn at 2.01 and 2.10 Å. O3 has 1 Se at 1.71 Å and 1 Zn at 1.98 Å (Se–O–Zn 117°). The shortest Zn–Zn distance is 3.23 Å.", "Formation energy: −1.130 eV per atom, from hcp Zn (space group P6_3/mmc), trigonal Se (space group P3_121) and O₂ molecules.", "Magnetism: no moments survive from a start with parallel spins.", "Band gap (PBEsol): 4.07 eV, indirect, from a point near k = (0.22, 0, 0.33) to a point near k = (0, 0, 0.24). At their nearest, the two edges' k-points lie 0.24 Å⁻¹ apart. The least direct gap is 4.10 eV, at a point near k = (0.25, 0, 0.33). Here k is in the reciprocal axes of the conventional cell."]}, "run_times": {"this_calculation": ["The learned potential PET-MAD, first guess at the structure, which DFT may not use (40 atoms): 11 s on 4 vCPUs (Intel Xeon).", "VASP, PBEsol single point, 2 runs (40 atoms): 3.7 min (12 k-points, spin-polarised, light settings) and 4.8 min (48 k-points) on 32 vCPUs (AMD EPYC).", "The learned potential PET-OMat, finite-difference Hessian to precondition DFT's relaxation (40 atoms): 17 s on 4 vCPUs (Intel Xeon).", "VASP, PBEsol relaxation (40 atoms, 12 k-points, 4 steps): 4.4 min on 32 vCPUs (Intel Xeon).", "VASP, PBEsol single point with band energies (40 atoms, 18 k-points, bands at 101 k-points): 16 min on 32 vCPUs (AMD EPYC).", "Together these used 15 vCPU-hours."]}}